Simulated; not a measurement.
{"formula": "RhAuSb4", "space_group": "P2_1/c", "property": "orbital make-up of the electronic states", "method": {"name": "r²SCAN, with Löwdin's projections of the states", "program": "our DFT code", "known_error": "In our tests on 61 crystals, our DFT code and VASP agreed within 0.05 eV on a centre and 1 point on a share nine times in ten, but another choice of orbitals often changes a share by 10 to 60% of itself, and typically moves a centre by 0.1 eV, or by 0.3 for an early metal's d and 0.7 for a metal's p."}, "notes": ["Our DFT code projects the states on free atoms' orbitals, made orthogonal by Löwdin's method, and our own script averages over energy, so counts and shares are approximate.", "A shell's centre is the mean energy of the middle 80% of its filled states, over all its element's atoms, and its marks are the means around their 10% and 90% points. Its count includes its share of the bonds, so a formally empty shell has one too.", "Energies are from the Fermi level, and states are counted down to −12 eV, or −17 for Sb 5s and Sb 5p. A shell may have gaps between its marks, so its centre is a mean and needn't be a level. Weight in a distant band can pull a mark far out, and the centre too.", "Densities of states are of both spins, and are converged to about 5%, except beside narrow peaks and in dips. Those at the Fermi level are averaged over about 0.1 eV, so beside a steep edge they take in its tail.", "The rest of the states lies in shells that aren't named, such as most elements' outer s, or in no orbital, as between the atoms. Most metals' empty p shells aren't projected on, so their neighbours' counts and shares take in part of that weight.", "These states are calculated without spin–orbit coupling, which would split Au 5d and Sb 5p."], "structure": {"cell": {"a": 6.557, "b": 6.548, "c": 6.551, "beta": 90.19}, "sites": [["Rh", "2a", 0, 0, 0], ["Au", "2d", 0.5, 0, 0.5], ["Sb", "4e", 0.1111, 0.131, 0.632], ["Sb", "4e", 0.3633, 0.6188, 0.6167]], "relaxed_in": "r²SCAN", "starting_structure": "a calculated one from the Alexandria database"}, "values": {"filled_shells": {"Rh 4d": {"electrons_per_atom": 8.4, "centre_eV": -2.74, "lower_mark_eV": -4.7, "upper_mark_eV": -1.4}, "Au 5d": {"electrons_per_atom": 9.5, "centre_eV": -5.38, "lower_mark_eV": -6.5, "upper_mark_eV": -4.1}, "Sb 5s": {"electrons_per_atom": 1.7, "centre_eV": -9.31, "lower_mark_eV": -11.4, "upper_mark_eV": -4.0}, "Sb 5p": {"electrons_per_atom": 3.3, "centre_eV": -3.13, "lower_mark_eV": -7.0, "upper_mark_eV": -0.6}}, "states_at_the_fermi_level_per_eV_per_atom": 0.2, "mean_states_per_eV_per_atom_in_ranges_from_the_fermi_level": {"−1.5 to 0 eV": 0.55, "−0.3 to 0 eV": 0.32, "0 to 0.3 eV": 0.14, "0 to 1.5 eV": 0.37}, "shares_at_the_fermi_level_percent": {"Sb 5p": 74, "Rh 4d": 9, "Sb 5s": 6, "Au 5d": 3, "the rest": 7}, "states_at_the_fermi_level_per_eV_per_atom_of_its_element": {"Rh 4d": 0.11, "Au 5d": 0.04, "Sb 5s": 0.02, "Sb 5p": 0.23}}, "ground_state": {"method": "r²SCAN", "program": "our DFT code", "energy_above_hull_meV_per_atom": 27, "magnetic_order": "none"}, "notes_on_the_results": {"notes": ["Within 1.5 eV of the Fermi level the density of states, per eV and atom and averaged over about 0.1 eV, is highest (0.83) at the lower end of that range. Within 1.5 eV of the Fermi level it is lowest (0.13) at +0.15 eV."]}, "run_times": {"this_property": ["Our DFT code, r²SCAN single point with density of states (12 atoms, 6×6×6 k-mesh, 10×10×10 k-mesh for the density of states): 35 s on 16 vCPUs (AMD EPYC)."]}}